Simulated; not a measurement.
{"formula": "Ga(IO3)3", "space_group": "P6_3", "property": "piezoelectric response", "method": {"name": "r²SCAN, from the Berry phases and stresses of strained cells, the Born charges and the vibrations at Γ, at 0 K", "program": "dft", "known_error": "In our tests of r²SCAN on three crystals like wurtzite, d₃₃ was 2 to 20% from the measured one, and a soft crystal's coefficients, or those whose electrons' and atoms' parts largely cancel, can be much further off."}, "notes": ["The coefficients are the independent ones of one domain, in Voigt's notation, with x along a and y in the plane of a and b. e is for a held strain, and d for a free crystal. Both change sign in the inverted crystal.", "The values leave out spin–orbit coupling.", "The remaining notes are on the crystal's structure and ground state.", "The gap in r²SCAN is typically 20 to 30% too narrow, by our tests."], "structure": {"cell": {"a": 9.128, "c": 5.308}, "sites": [["Ga", "2b", "1/3", "2/3", 0], ["I", "6c", 0.0226, 0.3364, 0.642], ["O", "6c", 0.0482, 0.2207, 0.8928], ["O", "6c", 0.127, 0.5498, 0.7894], ["O", "6c", 0.1915, 0.7128, 0.2283]], "relaxed_in": "r²SCAN", "starting_structure": "a measured one from the Crystallography Open Database"}, "values": {"largest_longitudinal_e_C_per_m2": 1.39, "largest_longitudinal_d_pC_per_N": 38.0, "largest_shear_d_pC_per_N": 39.6, "size_of_hydrostatic_d_pC_per_N": 32.4, "largest_longitudinal_g_mV_m_per_N": 377, "largest_thickness_coupling_k2_percent": 40.6, "largest_shear_thickness_coupling_k2_percent": 31.8, "largest_clamped_film_e31f_C_per_m2": 0.18, "largest_harvesting_figure_GPa": 0.32, "e_C_per_m2": {"e14": -0.03, "e15": 0.92, "e31": 0.82, "e33": 1.21}, "d_pC_per_N": {"d14": -1.2, "d15": 39.6, "d31": -2.8, "d33": 38.0}, "elastic_constants_GPa": {"C11": 80.0, "C12": 23.6, "C13": 29.2, "C33": 36.2, "C44": 23.1}}, "ground_state": {"method": "r²SCAN", "program": "dft", "energy_above_hull_meV_per_atom": 0, "magnetic_order": "none"}, "notes_on_the_results": {"notes": ["The longitudinal e is largest in size along any direction 38° from c, at +1.39 C/m². Of that, +0.03 comes from the electrons with the atoms held, and +1.36 from the atoms' shifts.", "A plate's most nearly longitudinal thickness vibration has a coupling k² of up to 40.6%, with the plate's normal along c. Along it, the static permittivity with the cell held is 6.7, and the stiffness against stretching is 36 GPa. A shear thickness vibration's k² is up to 31.8%, with the normal along any direction normal to c. Its motion is along (x, y, z) = (0.00, 0.00, 1.00) if the normal lies along x, with an e of 0.92 C/m² in size and a stiffness at zero field of 23.1 GPa. The static permittivity along that normal is 8.8.", "In a film that its substrate holds in the plane, the transverse coefficient e₃₁,f, which is the charge on its faces for a stretch in the plane, is up to 0.18 C/m² in size, with the film's normal along any direction 32° from c. With that normal, e₃₁,f is −0.18 C/m² for a stretch along (x, y, z) = (−0.62, 0.69, 0.38) if the normal lies between x and z, against −0.16 for one across that. Of the −0.18, +0.26 comes from the electrons with the atoms held, and −0.44 from the atoms' shifts. The harvesting figure e₃₁,f²/ε is up to 0.32 GPa, with the normal along any direction 30° from c, where the film's relative permittivity is 11.7.", "In size, the largest longitudinal d is 38.0 pC/N, along c. The largest voltage coefficient g of a plate with electrodes on its faces, which is d over the free crystal's permittivity, both along its normal, is 377 mV m/N, along c. The largest shear coefficient of any cut is 39.6 pC/N in size, with the field along any direction normal to c, and the shear in a plane that contains the field. The hydrostatic coefficient, which is the polarisation that an equal pressure on all sides gives, is 32.4 pC/N in size. The least principal strain coefficient for a field along the polar axis is too unsure to count as a result, since a small error in the forces would change it by more than a quarter. The smaller entries of d are as uncertain, though the largest is firm.", "Those oversensitive figures came out as follows: the least principal strain coefficient −2.8 pC/N."]}, "run_times": {"this_property": ["r²SCAN DFPT Γ-point phonons, permittivity and Born charges with their ground state (26 atoms, 45 k-points, further k-points of its own for the field's response): 76 s on 16 vCPUs (AMD EPYC).", "r²SCAN single point with Berry-phase polarisation, 3 runs (26 atoms, 45 k-points): 73 s to 2.2 min each on 4 vCPUs, summing to 4.8 min.", "r²SCAN single point with Berry-phase polarisation, 2 runs (26 atoms, 45 k-points): 46 to 65 s each on 16 vCPUs.", "Together these used 69 vCPU-minutes."]}}